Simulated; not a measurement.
{"formula": "FeSi4As4", "space_group": "P1", "property": "point defect", "of": {"defect": "S on As's site", "site": ["As", "1a", 0.1617, 0.0223, 0.3142]}, "method": {"name": "r²SCAN supercell at one k-point, searched from several starting structures in PBEsol, corrected for its size, and set against HSE06's band edges", "program": "VASP 6.6.1, with our DFT code for the band edges and the permittivity, and pydefect 0.10.1 for the correction"}, "notes": ["This method can miss carriers that trap themselves on low-spin Co in its oxides, so it may miss one on Fe here, and a shallow level may in truth be deep.", "Only the nearest neighbours are listed, so longer bonds may be left out. HSE06 may make the gap of a non-magnetic compound of Fe far too wide, as it does pyrite's by over 1 eV, so levels may lie nearer one edge or both than is given. The edges' error also passes into the formation energies of charged states, and of those with a shallow or localised carrier.", "The remaining notes are on the crystal's structure and ground state.", "r²SCAN puts the magnetic metals Cr, Fe and Co too low in energy beside many of their compounds, so one that has been made can seem unstable, most of all where that element is among its competing phases.", "The gap in r²SCAN is typically 20 to 30% too narrow, by our tests."], "caution": "Some of these results are doubtful; see the notes after them.", "values": {"host_band_gap_eV": 1.75, "stable_charges": [1, 0], "transition_levels": [{"charges": "+1/0", "above_valence_band_eV": 1.71, "below_conduction_band_eV": 0.03, "kind": "shallow donor"}], "formation_energy_with_fermi_level_at_valence_band_top_eV": {"+1": -0.2, "0": 1.51, "-1": 3.5}, "formation_energy_with_fermi_level_in_mid_gap_eV": 0.67, "growth_for_these_energies": {"favours_the_defect": "most", "chemical_potentials_from_elements_at_0_K_eV": {"S": -1.01, "As": -0.04}, "in_equilibrium_with": ["the phases into which the crystal would decompose, in its place", "solid SiAs₂ from the Materials Project", "solid SiS₂ from the Materials Project"]}}, "structure": {"cell": {"a": 5.073, "b": 5.781, "c": 6.3, "alpha": 85.16, "beta": 68.42, "gamma": 70.17}, "sites": [["Fe", "1a", 0, 0, 0], ["Si", "1a", 0.2402, 0.3536, 0.4351], ["Si", "1a", 0.3345, 0.6206, 0.8926], ["Si", "1a", 0.6936, 0.7943, 0.2132], ["Si", "1a", 0.8551, 0.98, 0.7082], ["As", "1a", 0.1617, 0.0223, 0.3142], ["As", "1a", 0.3335, 0.2321, 0.7744], ["As", "1a", 0.6372, 0.4163, 0.1194], ["As", "1a", 0.7621, 0.6573, 0.5694]], "relaxed_in": "r²SCAN", "starting_structure": "a calculated one from the Alexandria database"}, "ground_state": {"method": "r²SCAN", "program": "our DFT code", "energy_above_hull_meV_per_atom": 82, "magnetic_order": "none"}, "notes_on_the_results": {"notes": ["Charges from +1 to −1 were calculated, in a supercell of 54 atoms whose images lie 9.8 Å apart. There, at one mean-value k-point, away from Γ, VASP relaxed 14 defect structures with PBEsol, and then, with r²SCAN, the best at each charge that the defect held. A relaxation stops, often at its first step in the second functional, once it is predicted to gain under 4 meV more in the first or 8 meV in the second, and that gain is counted. One that runs out of steps may have up to 50 meV left. The size correction (after Kumagai and Oba) uses a static permittivity of 18 to 21 by axis. Of three sites it is on the one that is lowest at a charge of +1, by 0.03 and 0.18 eV in PBEsol. Its other charges were started only there, and on another site its levels may differ. Of the four sites that As has, only three were calculated.", "Aligned by the mean electrostatic potential, HSE06's valence-band top lies 0.50 eV below r²SCAN's, and its conduction-band bottom 0.06 eV above r²SCAN's, whose gap is 1.18 eV with the supercell's settings. Unless it is said below, a deep level stays put while those edges move, so its depth changes by that edge's shift.", "The level (+1/0) is shallow: no deeper state of its electron was found by a search that began in PBEsol, and a hydrogen-like model with a calculated band mass of 0.9 free-electron masses binds it by roughly 0.033 eV. No negative state was found to be stable in the gap (though the crossing (+1/−1) lies only 0.10 eV inside the conduction band).", "At a charge of +1, it has 3 Si at 2.21 to 2.47 Å and 1 Fe at 2.43 Å, where As had 3 Si at 2.32 to 2.44 Å and 1 Fe at 2.43 Å.", "At a charge of −1 it or the atoms near it can rearrange, but the best such structure that was found misses being stable by 0.24 eV where it comes nearest: it has 2 Si at 2.27 to 2.35 Å and 1 Fe at 2.45 Å, where As had 3 Si at 2.32 to 2.44 Å and 1 Fe at 2.43 Å (of which 1 Si is now 3.32 Å away), and one Si atom has moved 1.1 Å away from the defect's site.", "These energies put the crystal 82 meV per atom above its competing phases of other formulas, so it is taken as level with them, which narrows the chemical potentials' range or fixes them.", "With the Fermi level less than 0.20 eV above the valence-band top its energy is below zero, so it would form until it had pushed the Fermi level back. No growth is in equilibrium with so unstable a crystal. Its own atoms' chemical potentials are on average 0.08 eV higher than those that are used, and one element's may be many times that, which would shift the formation energies, but not the levels."], "on_the_method": {"known_error": "Twenty donors' levels were 0.15 eV from measured ones on average, but the seven deeper than 0.1 eV were 0.4 off and the worst 1.4; formation energies were 0.5 eV off for Schottky and Frenkel pairs, nearly all in halides, and a like calculation of neutral oxygen vacancies was 0.8 eV off."}}, "run_times": {"this_property": ["Our DFT code, r²SCAN single point (9 atoms, 75 k-points): 14 s on 4 vCPUs (AMD EPYC).", "Our DFT code, HSE06 single point with band energies (9 atoms, 120 k-points, bands at 8 k-points): 4.3 min on 16 vCPUs (AMD EPYC).", "Our DFT code, r²SCAN single point with band energies (9 atoms, 150 k-points, bands at 4 k-points): 14 s on 4 vCPUs (AMD EPYC).", "Our DFT code, r²SCAN DFPT Γ-point phonons, permittivity and Born charges with their ground state (9 atoms, 150 k-points, further k-points of its own for the field's response): 55 s on 16 vCPUs (AMD EPYC).", "pydefect, finite-size charge corrections, 13 runs: 2 to 3 s each on 4 vCPUs (AMD EPYC), summing to 30 s.", "Its runs, timed or not, include those on the perfect crystal, and any on an element, but not those behind its hull of competing phases."]}}